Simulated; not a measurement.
{"material": "amorphous SiO₂/largely crystalline HfO₂ with an oxide layer of 50% Ta and 50% W, at 3.6×10¹⁴ cations/cm²", "family": "thinner and thicker dipole layers between amorphous silica and largely crystalline hafnia", "design": {"dopant": "W", "codopant": "Ta", "share": 50, "cations": 4}, "added_cations_1e14_per_cm2": {"Ta": 1.81, "W": 1.81}, "method": "Learned potentials made this structure. NEP89 quenched the two films, and PET-MAD relaxed them, and then, with every mass set to 25 u, melted the middle of the stack at 5000 K, held it at 3200 K for 4.5 ps, cooled it to 1400 K in 9 ps and then to 100 K, and relaxed it. r²SCAN at 500 eV (PAW, Γ point, dipole correction) then relaxed it for up to 12 steps, towards 0.12 eV/Å. Atoms tagged 0 stayed where the potentials put them, and those tagged 2 moved as one body. The undoped stacks' and crystalline oxides' values were calculated beforehand in the DFT code, with the same PAW files. A threshold shift is the vacuum step of a blank, which is the same stack with a layer of HfO₂, less this stack's. The blank's layer has as many cations as this one. What HSE06 adds to the blank is taken from a blank with eight. No cell was tested for whether bonds still join the silica to the hafnia.", "check_against_measurements": "At this dose the method failed its check. With La, Al and Y, mean shifts from the blank were 0.165 V off, where predicting no shift gives 0.166, though the three came out in the measured order. From the stack with no layer, which wasn't the check's zero, they were 0.05 V off. The measured values were interpolated or scaled from other doses, and the other elements and quantities are unchecked at this one. Measured with Ta alone, in other stacks: about +0.1 V from a cap of unknown dose (Sato et al., VLSI Symposium 2008). No measured shift was compared for W.", "limits": "There is no silicon channel, gate metal or fixed charge, and the layer was put at the interface by hand. The potentials have no explicit long-range electrostatics. PET-MAD's energies favour large dipoles more than r²SCAN's do, so it probably exaggerates differences between layers. The slab's free faces can set its gap. The melt's height is fixed by an assumed volume for each oxide, which the added thickness mostly repeats.", "note": "This is one small glass. Its step scatters from glass to glass by 0.6 to 1.2 V, depending on the layer, so only the mean of many is a prediction. A state's shares are as the DFT code divides it among the atoms, and another division would give other shares.", "zero_of_the_shifts": "The blank only adds HfO₂ to HfO₂, which should shift nothing, yet its vacuum step lies 0.21 ± 0.05 V from that of the stack with no layer, for an unknown cause. So the zero of these shifts is unsure by about that much, and those from the blank were mostly more negative than the measured ones. This layer's mean shift is negative from the blank and positive from the stack with no layer, so the calculation doesn't show which way it moves a threshold.", "threshold_shift_of_all_cells_V": {"mean": -0.165, "standard_error": 0.078, "cells": 126, "mean_from_the_stack_with_no_layer": 0.047}, "r2SCAN": {"vacuum_step_hafnia_less_silica_eV": -1.285, "slab_gap_eV": 2.832, "highest_filled_state_shares": {"O": 0.95, "Si": 0.0, "Hf": 0.05, "Ta": 0.0, "W": 0.0}, "lowest_empty_state_shares": {"O": 0.36, "Si": 0.0, "Hf": 0.05, "Ta": 0.03, "W": 0.56}, "threshold_shift_V": -0.144, "largest_force_left_eV_per_angstrom": 0.107, "dopants": {"Ta": {"effective_coordination_number": 5.06, "oxygen_bond_angstrom": 1.942, "share_of_its_oxygens_on_Si": 0.3, "share_of_its_oxygens_on_Hf": 0.5}, "W": {"effective_coordination_number": 5.23, "oxygen_bond_angstrom": 1.881, "share_of_its_oxygens_on_Si": 0.09, "share_of_its_oxygens_on_Hf": 0.73}}, "Si_O_Si_bridges": 42, "oxygens_on_one_Si": 12, "O_O_bonds": 0}, "structure_from_the_learned_potentials": {"cell_angstrom": [10.5, 10.5, 28.0], "elements": "O O O O O Si Si O O O O O O O Si O O Si O O O Si Si Si Si O O Si O O O Si O Si O O O O O O O Si O O O Si O Si O O Si Si O O Si O Si O O Si Si O O O Si O Si O O Si O Si O O O O Hf Hf O Hf Hf O O O O O O O O Hf O O Hf Hf O Hf O Hf Hf O O O Hf O Hf Hf O Hf O Hf O O O O Hf O Hf Hf O Hf O Hf O Hf O O O O O O O O O O O O O O O Hf Hf Hf O O O Ta O W O O O O O O O O Ta W O", "tags": "000100001100000111100001011101001111100100100110101111101101001110011110211212212211111222212122211111211222112122121222111211122212112221212112111111111111111", "positions_angstrom": [[8.595, 2.858, 5.024], [7.49, 2.323, 7.334], [4.572, 2.184, 7.618], [4.233, 7.55, 9.791], [8.938, 7.068, 8.275], [7.246, 3.088, 5.925], [4.482, 1.883, 6.029], [7.182, 4.684, 6.207], [7.674, 3.174, 11.468], [3.454, 1.935, 9.956], [0.291, 10.341, 7.688], [3.583, 8.041, 5.572], [9.866, 8.601, 5.982], [5.073, 6.066, 6.136], [10.054, 2.414, 5.626], [9.996, 4.535, 11.393], [1.843, 5.135, 12.159], [4.302, 3.003, 9.044], [5.293, 3.414, 12.521], [5.875, 2.416, 5.345], [7.478, 7.368, 6.173], [3.532, 6.531, 6.176], [8.811, 2.454, 8.256], [3.315, 8.77, 9.298], [6.568, 6.095, 6.71], [8.827, 3.754, 9.171], [3.001, 0.83, 12.285], [4.809, 3.776, 14.02], [2.935, 6.519, 7.696], [3.626, 4.477, 9.251], [10.207, 0.818, 5.288], [3.209, 9.513, 6.159], [5.229, 5.313, 14.304], [1.846, 0.065, 13.157], [10.046, 9.276, 15.125], [0.633, 0.978, 13.683], [8.983, 1.142, 9.179], [2.65, 5.409, 5.362], [6.499, 6.269, 8.331], [5.738, 3.197, 9.8], [4.184, 0.282, 5.784], [2.167, 3.931, 5.903], [1.182, 5.619, 9.632], [8.343, 9.506, 7.801], [10.048, 2.59, 7.236], [7.653, 6.84, 9.318], [5.537, 2.87, 15.147], [9.527, 10.202, 8.698], [7.959, 5.751, 10.474], [0.786, 3.398, 5.2], [1.936, 4.656, 13.703], [10.14, 7.878, 15.896], [9.937, 9.42, 10.076], [4.086, 9.872, 10.336], [0.662, 5.634, 11.172], [2.064, 4.099, 7.537], [4.004, 0.858, 11.022], [4.581, 8.475, 13.254], [1.741, 9.798, 5.564], [8.575, 4.277, 10.665], [8.673, 8.107, 7.006], [3.147, 9.31, 7.762], [2.693, 9.993, 14.473], [7.15, 7.948, 12.781], [0.627, 8.657, 10.885], [3.262, 2.797, 5.498], [2.335, 5.307, 8.608], [7.05, 8.128, 10.063], [5.574, 1.176, 11.406], [6.106, 2.745, 11.317], [0.488, 4.076, 14.217], [0.245, 10.005, 6.098], [3.893, 2.816, 22.91], [4.683, 5.244, 17.031], [7.78, 0.686, 16.121], [1.451, 2.815, 22.97], [9.742, 0.772, 15.094], [2.601, 4.565, 22.544], [9.101, 8.064, 20.956], [0.969, 2.82, 17.654], [0.012, 6.314, 21.446], [9.142, 9.82, 22.906], [8.74, 2.734, 15.012], [10.361, 6.436, 19.32], [7.763, 6.228, 18.594], [2.352, 4.351, 17.503], [10.234, 9.338, 19.252], [9.141, 2.819, 22.908], [6.7, 2.817, 22.963], [2.6, 1.064, 22.544], [6.38, 1.067, 21.145], [7.587, 4.785, 16.089], [7.847, 4.566, 22.537], [2.674, 6.118, 16.471], [1.451, 9.813, 22.969], [0.014, 2.816, 21.44], [9.103, 1.073, 20.952], [1.117, 8.028, 18.747], [9.024, 4.608, 18.791], [3.954, 7.654, 16.218], [5.217, 9.84, 19.408], [1.108, 7.585, 16.686], [2.6, 8.063, 22.546], [5.137, 6.329, 19.302], [8.455, 8.219, 18.942], [5.262, 6.317, 21.436], [6.376, 4.567, 21.146], [7.847, 8.066, 22.538], [1.192, 9.425, 12.195], [3.925, 4.711, 18.861], [3.853, 1.067, 20.958], [9.83, 6.518, 15.074], [6.7, 6.317, 22.961], [3.893, 9.819, 22.915], [6.446, 6.217, 16.985], [3.852, 8.071, 20.959], [4.272, 8.225, 18.608], [7.85, 1.067, 22.535], [1.129, 1.066, 21.154], [0.016, 9.814, 21.439], [7.696, 10.001, 18.41], [7.118, 2.703, 16.37], [6.246, 8.209, 17.624], [5.263, 2.816, 21.437], [3.165, 3.631, 14.009], [10.075, 4.4, 16.913], [7.678, 3.337, 18.195], [1.127, 4.567, 21.158], [1.453, 6.314, 22.976], [3.896, 6.317, 22.912], [2.616, 9.328, 18.841], [6.701, 9.817, 22.964], [4.42, 9.973, 17.088], [6.662, 7.131, 15.209], [9.098, 4.572, 20.953], [3.849, 4.571, 20.956], [9.142, 6.316, 22.917], [4.736, 2.912, 19.264], [1.128, 8.061, 21.157], [4.093, 0.994, 18.783], [5.262, 9.818, 21.44], [5.498, 8.044, 11.29], [10.437, 3.114, 19.276], [6.378, 8.068, 21.147], [2.756, 6.67, 18.561], [4.283, 9.062, 14.962], [1.806, 8.548, 9.798], [6.679, 6.39, 13.508], [8.088, 5.251, 13.535], [0.183, 7.17, 11.391], [2.198, 5.958, 14.613], [5.582, 6.206, 11.974], [2.403, 1.672, 18.252], [6.03, 9.748, 15.245], [5.835, 1.369, 17.548], [9.13, 7.94, 17.138], [9.361, 4.644, 15.074], [6.441, 10.177, 17.091], [0.208, 1.39, 16.568]]}, "structure_after_r2SCAN": {"cell_angstrom": [10.5, 10.5, 28.0], "elements": "O O O O O Si Si O O O O O O O Si O O Si O O O Si Si Si Si O O Si O O O Si O Si O O O O O O O Si O O O Si O Si O O Si Si O O Si O Si O O Si Si O O O Si O Si O O Si O Si O O O O Hf Hf O Hf Hf O O O O O O O O Hf O O Hf Hf O Hf O Hf Hf O O O Hf O Hf Hf O Hf O Hf O O O O Hf O Hf Hf O Hf O Hf O Hf O O O O O O O O O O O O O O O Hf Hf Hf O O O Ta O W O O O O O O O O Ta W O", "tags": "000100001100000111100001011101001111100100100110101111101101001110011110211212212211111222212122211111211222112122121222111211122212112221212112111111111111111", "positions_angstrom": [[8.595, 2.858, 5.024], [7.49, 2.323, 7.334], [4.572, 2.184, 7.618], [4.276, 7.662, 9.756], [8.938, 7.068, 8.275], [7.246, 3.088, 5.925], [4.482, 1.883, 6.029], [7.182, 4.684, 6.207], [7.631, 3.259, 11.5], [3.428, 2.015, 9.906], [0.291, 10.341, 7.688], [3.583, 8.041, 5.572], [9.866, 8.601, 5.982], [5.073, 6.066, 6.136], [10.054, 2.414, 5.626], [9.978, 4.604, 11.364], [1.854, 5.257, 12.057], [4.307, 3.052, 9.008], [5.199, 3.669, 12.422], [5.875, 2.416, 5.345], [7.478, 7.368, 6.173], [3.532, 6.531, 6.176], [8.811, 2.454, 8.256], [3.32, 8.851, 9.303], [6.568, 6.095, 6.71], [8.799, 3.75, 9.183], [2.891, 0.951, 12.177], [4.761, 4.088, 13.926], [2.935, 6.519, 7.696], [3.637, 4.521, 9.249], [10.207, 0.818, 5.288], [3.209, 9.513, 6.159], [5.206, 5.616, 14.188], [1.724, 0.281, 13.093], [9.927, 9.725, 14.944], [0.551, 1.307, 13.486], [8.982, 1.144, 9.174], [2.65, 5.409, 5.362], [6.499, 6.269, 8.331], [5.743, 3.238, 9.763], [4.184, 0.282, 5.784], [2.167, 3.931, 5.903], [1.141, 5.666, 9.57], [8.343, 9.506, 7.801], [10.048, 2.59, 7.236], [7.64, 6.874, 9.303], [5.493, 3.187, 15.043], [9.527, 10.202, 8.698], [7.918, 5.795, 10.47], [0.786, 3.398, 5.2], [1.918, 4.96, 13.639], [10.051, 8.327, 15.707], [9.923, 9.442, 10.076], [4.125, 9.998, 10.289], [0.632, 5.709, 11.109], [2.064, 4.099, 7.537], [3.964, 0.973, 10.998], [4.563, 8.866, 13.142], [1.741, 9.798, 5.564], [8.547, 4.327, 10.659], [8.673, 8.107, 7.006], [3.147, 9.31, 7.762], [2.587, 10.31, 14.429], [7.151, 8.261, 12.657], [0.612, 8.74, 10.925], [3.262, 2.797, 5.498], [2.335, 5.307, 8.608], [7.078, 8.215, 9.976], [5.5, 1.327, 11.476], [6.052, 2.888, 11.315], [0.457, 4.456, 14.187], [0.245, 10.005, 6.098], [3.786, 3.314, 22.726], [4.57, 5.662, 16.872], [7.728, 1.129, 16.003], [1.345, 3.313, 22.787], [9.652, 1.225, 14.903], [2.494, 5.062, 22.361], [8.994, 8.562, 20.772], [0.867, 3.275, 17.475], [-0.094, 6.812, 21.262], [9.035, 10.317, 22.723], [8.654, 3.174, 14.872], [10.242, 6.944, 19.139], [7.666, 6.688, 18.442], [2.213, 4.832, 17.339], [10.144, 9.826, 19.077], [9.034, 3.316, 22.725], [6.593, 3.314, 22.78], [2.493, 1.562, 22.36], [6.274, 1.565, 20.962], [7.496, 5.227, 15.967], [7.74, 5.064, 22.354], [2.574, 6.577, 16.299], [1.344, 10.31, 22.786], [-0.093, 3.314, 21.257], [8.997, 1.57, 20.769], [1.01, 8.531, 18.528], [8.937, 5.084, 18.638], [3.906, 8.071, 16.102], [5.116, 10.325, 19.224], [1.036, 8.057, 16.459], [2.493, 8.561, 22.363], [5.03, 6.793, 19.103], [8.37, 8.663, 18.774], [5.156, 6.814, 21.252], [6.27, 5.065, 20.963], [7.741, 8.563, 22.355], [1.075, 9.541, 12.253], [3.781, 5.173, 18.685], [3.746, 1.565, 20.775], [9.735, 6.957, 14.901], [6.594, 6.815, 22.778], [3.787, 10.317, 22.732], [6.322, 6.656, 16.876], [3.745, 8.568, 20.776], [4.168, 8.695, 18.449], [7.743, 1.565, 22.352], [1.022, 1.563, 20.971], [-0.091, 10.312, 21.256], [7.627, 10.461, 18.277], [7.066, 3.138, 16.264], [6.16, 8.666, 17.485], [5.156, 3.314, 21.254], [3.125, 3.938, 14.006], [9.974, 4.866, 16.779], [7.59, 3.804, 18.085], [1.02, 5.065, 20.975], [1.346, 6.812, 22.793], [3.789, 6.814, 22.729], [2.515, 9.812, 18.632], [6.594, 10.315, 22.78], [4.355, 10.426, 16.91], [6.543, 7.544, 15.084], [8.991, 5.07, 20.77], [3.742, 5.068, 20.773], [9.035, 6.813, 22.734], [4.632, 3.397, 19.089], [1.022, 8.558, 20.974], [4.001, 1.478, 18.607], [5.155, 10.315, 21.257], [5.528, 8.347, 11.192], [10.36, 3.586, 19.105], [6.272, 8.565, 20.964], [2.634, 7.149, 18.396], [4.248, 9.469, 14.844], [1.845, 8.669, 9.894], [6.636, 6.73, 13.426], [8.048, 5.588, 13.397], [0.167, 7.238, 11.372], [2.192, 6.339, 14.427], [5.529, 6.528, 11.923], [2.314, 2.162, 18.079], [5.997, 10.175, 15.114], [5.779, 1.822, 17.42], [9.076, 8.397, 16.979], [9.292, 5.07, 14.946], [6.381, 10.635, 16.954], [0.138, 1.848, 16.356]]}, "run_times": ["melt and quench of 2 cells with the learned potential PET-MAD, 64 runs (159 atoms): 2,509 to 5,052 s each on 4 vCPUs (AMD EPYC, Intel Xeon).", "r²SCAN relaxation, 128 runs (159 atoms): 104 to 680 s each on 16 vCPUs (AMD EPYC, Intel Xeon).", "HSE06 single point, 4 runs (159 atoms): 399 to 726 s each on 16 vCPUs (AMD EPYC)."]}